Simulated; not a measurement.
{"formula": "Ba2LaSbO6", "space_group": "R-3", "property": "band gap", "method": {"name": "HSE06, without phonons or spin–orbit coupling, but for the values that name the coupling", "program": "dft"}, "notes": ["The change that spin–orbit coupling makes to the gap is from HSE06 made self-consistent with it.", "Coordinates of k are in the reciprocal axes of the conventional cell."], "structure": {"cell": {"a": 6.14, "c": 14.85}, "sites": [["Ba", "6c", 0, 0, 0.2519], ["La", "3a", 0, 0, 0], ["Sb", "3b", 0, 0, 0.5], ["O", "18f", 0.031, 0.4664, 0.2441]], "relaxed_in": "r²SCAN", "starting_structure": "a calculated one from the Materials Project"}, "values": {"band_gap_eV": 5.86, "gap_type": "indirect", "valence_top_at": "zone-boundary point k = (0, 0.5, 1)", "conduction_bottom_at": "Γ", "least_direct_gap_eV": 5.92, "least_direct_gap_at": "zone-boundary point k = (0, 0.5, 1)", "band_gap_with_spin_orbit_eV": 5.86, "least_direct_gap_with_spin_orbit_eV": 5.93}, "ground_state": {"method": "r²SCAN", "program": "dft", "energy_above_hull_meV_per_atom": 0, "band_gap_eV": 4.91, "band_gap_with_spin_orbit_eV": 4.91, "magnetic_order": "none"}, "notes_on_the_results": {"on_the_method": {"known_error": "In our tests on crystals other than halides to which it gave 4 to 6 eV, HSE06 missed 14 measured band gaps by 0.4 eV on average, nearly always too narrow, and 28 edges of absorption by as much, either way."}}, "run_times": {"this_property": ["HSE06 single point with band energies (10 atoms, 3×3×3 k-mesh, bands at 1 k-point): 22 s on 16 vCPUs (Intel Xeon).", "HSE06+SOC single point with band energies (10 atoms, 3×3×3 k-mesh, bands at 1 k-point): 1.9 min on 16 vCPUs (AMD EPYC).", "Together these used 36 vCPU-minutes."]}}